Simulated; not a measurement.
{"material": "amorphous SiO₂/largely crystalline HfO₂ with an oxide layer of 50% Ag and 50% Mg", "family": "dipole layers between amorphous silica and largely crystalline hafnia", "design": {"dopant": "Mg", "codopant": "Ag", "share": 50}, "added_cations_1e14_per_cm2": {"Ag": 3.63, "Mg": 3.63}, "method": "Learned potentials made this structure. NEP89 quenched the two films, and PET-MAD relaxed them, and then, with every mass set to 25 u, melted the middle of the stack at 5000 K, held it at 3200 K for 4.5 ps, cooled it to 1400 K in 9 ps and then to 100 K, and relaxed it. r²SCAN at 500 eV (PAW, Γ point, dipole correction) then relaxed it for up to 12 steps, towards 0.12 eV/Å. Atoms tagged 0 stayed where the potentials put them, and those tagged 2 moved as one body. The undoped stacks' and crystalline oxides' values were calculated beforehand in the DFT code, with the same PAW files. A threshold shift is the vacuum step of a blank, which is the same stack with a layer of HfO₂, less this stack's.", "check_against_measurements": "This method missed its check: for six elements, differences between mean shifts were 0.32 V off, where 0.25 was allowed and predicting no change gives 0.44. That supports a large change's direction, and not its size. The other quantities are unchecked. No measured shift was compared for Ag.", "limits": "There is no silicon channel, gate metal or fixed charge, and the layer was put at the interface by hand. The potentials have no explicit long-range electrostatics. PET-MAD's energies favour large dipoles more than r²SCAN's do, so it probably exaggerates differences between layers. The slab's free faces can set its gap. The melt's height is fixed by an assumed volume for each oxide, which the added thickness mostly repeats.", "note": "This is one small glass. Its step scatters from glass to glass by 0.6 to 1.2 V, depending on the layer, so only the mean of many is a prediction. A state's shares are as the DFT code divides it among the atoms, and another division would give other shares.", "zero_of_the_shifts": "The blank only adds HfO₂ to HfO₂, which should shift nothing, yet its vacuum step lies 0.26 ± 0.05 V from that of the stack with no layer, for an unknown cause. So the zero of these shifts is unsure by about that much, and those from the blank were mostly more negative than the measured ones.", "threshold_shift_of_all_cells_V": {"mean": -0.776, "standard_error": 0.081, "cells": 123, "mean_from_the_stack_with_no_layer": -0.506}, "r2SCAN": {"vacuum_step_hafnia_less_silica_eV": 0.047, "slab_gap_eV": 2.865, "highest_filled_state_shares": {"O": 0.47, "Si": 0.0, "Hf": 0.03, "Ag": 0.49, "Mg": 0.0}, "lowest_empty_state_shares": {"O": 0.51, "Si": 0.05, "Hf": 0.07, "Ag": 0.32, "Mg": 0.05}, "threshold_shift_V": -0.781, "largest_force_left_eV_per_angstrom": 0.102, "dopants": {"Ag": {"effective_coordination_number": 3.98, "oxygen_bond_angstrom": 2.366, "share_of_its_oxygens_on_Si": 0.44, "share_of_its_oxygens_on_Hf": 0.69}, "Mg": {"effective_coordination_number": 3.71, "oxygen_bond_angstrom": 1.99, "share_of_its_oxygens_on_Si": 0.75, "share_of_its_oxygens_on_Hf": 0.42}}, "Si_O_Si_bridges": 42, "oxygens_on_one_Si": 12, "O_O_bonds": 0}, "structure_from_the_learned_potentials": {"cell_angstrom": [10.5, 10.5, 28.0], "elements": "O O Si O O O O O O O Si O O O Si Si O O Si Si O O Si Si O O Si O Si Si O Si Si Si Si Si O Si Si O Si O Si O O O O O Si O O O O O O Si O O O O O O O Si O O Si O O O O O O Hf Hf Hf O O O Hf O O O O O Hf O O O Hf Hf Hf O O O Hf O O O O O Hf O O O O O O O Hf O O O O Hf O Hf O O Hf Hf O O O Hf O O O O O Hf O Hf Hf Hf Hf O Hf O O O Hf O Hf Ag Ag O Ag O O O Mg O O Mg Ag Mg Mg", "tags": "10100010110100101111011010000011100011111111101011110000100000100001011122112221211122111112122221211212212122121111121221112222222111121112222111111111111111", "positions_angstrom": [[8.316, 8.83, 9.846], [10.096, 2.97, 5.934], [1.03, 9.391, 11.068], [10.276, 7.886, 8.057], [8.275, 9.634, 7.414], [0.673, 5.413, 7.176], [8.399, 5.268, 10.105], [6.567, 9.819, 5.269], [1.147, 6.317, 9.609], [1.283, 0.109, 12.079], [7.968, 6.648, 6.283], [4.964, 1.715, 13.16], [10.433, 0.871, 7.479], [6.603, 4.826, 8.275], [6.155, 7.357, 12.842], [10.237, 1.318, 5.924], [5.919, 7.681, 14.429], [5.812, 3.664, 14.811], [7.192, 2.596, 11.259], [1.65, 5.114, 10.545], [8.426, 7.992, 5.427], [3.65, 2.171, 10.999], [6.254, 2.307, 14.035], [3.906, 7.888, 7.833], [2.412, 5.628, 11.863], [9.047, 0.356, 5.3], [1.273, 0.52, 8.31], [5.052, 3.951, 6.454], [8.095, 9.594, 5.801], [8.754, 8.41, 8.366], [6.247, 1.33, 10.914], [3.915, 8.699, 10.956], [3.145, 2.661, 9.547], [2.573, 0.771, 5.77], [4.541, 2.48, 6.904], [5.128, 10.182, 5.934], [4.305, 10.194, 11.401], [10.493, 7.659, 15.332], [8.612, 8.919, 11.452], [7.52, 7.898, 12.173], [6.76, 5.191, 9.839], [4.714, 7.771, 12.043], [4.785, 1.197, 11.617], [2.77, 4.228, 9.739], [0.287, 4.182, 10.752], [2.347, 10.496, 7.206], [7.444, 2.608, 12.881], [4.578, 6.407, 7.684], [9.389, 4.012, 9.895], [8.675, 2.678, 10.572], [5.749, 6.277, 10.311], [6.331, 3.86, 10.751], [7.896, 7.128, 7.852], [5.435, 1.147, 6.616], [3.135, 2.264, 6.108], [9.962, 4.317, 6.896], [8.49, 10.337, 12.147], [4.354, 2.448, 8.511], [2.32, 7.533, 7.594], [6.473, 6.124, 5.926], [8.878, 5.3, 6.173], [1.109, 0.936, 5.089], [4.097, 8.454, 9.37], [0.96, 6.769, 8.07], [9.624, 3.639, 8.343], [4.681, 8.892, 6.82], [5.628, 5.337, 7.077], [1.821, 1.87, 9.054], [3.78, 10.468, 5.01], [2.343, 8.411, 11.329], [8.901, 7.412, 15.194], [1.027, 9.943, 9.51], [5.737, 5.575, 20.979], [6.991, 2.073, 22.56], [2.291, 5.192, 16.052], [8.549, 2.107, 18.784], [8.46, 5.577, 21.166], [5.737, 2.074, 20.978], [5.699, 0.324, 22.935], [5.432, 5.735, 15.082], [5.698, 7.33, 22.935], [9.333, 2.144, 16.989], [6.922, 3.486, 18.531], [1.179, 0.433, 17.654], [0.445, 3.826, 22.927], [9.576, 7.326, 21.453], [4.315, 1.528, 17.134], [7.781, 9.152, 17.509], [9.44, 5.561, 17.312], [3.327, 7.502, 17.806], [8.297, 7.246, 17.19], [6.994, 9.072, 22.56], [0.792, 8.421, 14.13], [3.212, 2.076, 21.175], [5.74, 9.07, 20.977], [9.574, 3.825, 21.452], [0.445, 0.325, 22.928], [1.816, 5.963, 17.893], [8.461, 9.074, 21.167], [4.496, 3.904, 19.312], [6.744, 5.896, 16.651], [4.324, 7.328, 21.465], [1.571, 3.398, 16.053], [8.141, 7.324, 22.983], [2.886, 3.826, 22.987], [4.483, 7.007, 19.348], [5.698, 3.828, 22.936], [2.23, 8.917, 18.683], [8.139, 3.826, 22.979], [1.736, 9.074, 22.56], [9.7, 3.779, 19.357], [0.444, 7.325, 22.928], [5.913, 5.736, 12.996], [10.274, 0.962, 14.521], [5.794, 5.485, 18.72], [6.993, 7.151, 18.888], [0.595, 1.657, 16.168], [0.488, 5.57, 20.971], [6.958, 1.163, 14.89], [1.738, 5.573, 22.559], [6.993, 5.576, 22.56], [4.234, 5.703, 16.913], [4.489, 0.271, 19.386], [6.949, 0.822, 18.76], [9.575, 0.326, 21.454], [3.209, 9.078, 21.174], [2.885, 0.326, 22.99], [3.21, 5.577, 21.173], [0.484, 2.073, 20.973], [8.141, 0.324, 22.982], [4.326, 0.326, 21.466], [9.586, 0.336, 19.337], [0.083, 5.546, 18.847], [0.274, 9.295, 18.697], [6.294, 9.295, 18.877], [4.326, 3.828, 21.463], [0.863, 6.228, 15.156], [5.286, 2.069, 18.798], [2.332, 0.644, 15.376], [0.486, 9.071, 20.972], [8.458, 2.075, 21.166], [1.738, 2.075, 22.559], [2.884, 7.326, 22.988], [3.125, 10.333, 17.122], [8.082, 3.914, 16.258], [6.366, 9.593, 15.602], [10.223, 8.486, 11.427], [0.127, 1.85, 11.644], [2.927, 8.529, 16.15], [4.872, 9.001, 17.546], [10.493, 8.31, 16.866], [4.477, 5.594, 11.608], [9.845, 7.406, 19.252], [3.449, 5.738, 14.46], [2.013, 6.88, 13.47], [3.695, 2.602, 15.256], [1.27, 10.275, 13.984], [8.529, 0.742, 13.805]]}, "structure_after_r2SCAN": {"cell_angstrom": [10.5, 10.5, 28.0], "elements": "O O Si O O O O O O O Si O O O Si Si O O Si Si O O Si Si O O Si O Si Si O Si Si Si Si Si O Si Si O Si O Si O O O O O Si O O O O O O Si O O O O O O O Si O O Si O O O O O O Hf Hf Hf O O O Hf O O O O O Hf O O O Hf Hf Hf O O O Hf O O O O O Hf O O O O O O O Hf O O O O Hf O Hf O O Hf Hf O O O Hf O O O O O Hf O Hf Hf Hf Hf O Hf O O O Hf O Hf Ag Ag O Ag O O O Mg O O Mg Ag Mg Mg", "tags": "10100010110100101111011010000011100011111111101011110000100000100001011122112221211122111112122221211212212122121111121221112222222111121112222111111111111111", "positions_angstrom": [[8.328, 8.863, 9.829], [10.096, 2.97, 5.934], [1.082, 9.372, 11.024], [10.276, 7.886, 8.057], [8.275, 9.634, 7.414], [0.673, 5.413, 7.176], [8.396, 5.253, 10.107], [6.567, 9.819, 5.269], [1.142, 6.306, 9.602], [1.374, 0.103, 11.999], [7.968, 6.648, 6.283], [5.065, 1.597, 13.113], [10.433, 0.871, 7.479], [6.603, 4.826, 8.275], [6.236, 7.333, 12.802], [10.237, 1.318, 5.924], [6.014, 7.63, 14.388], [5.844, 3.602, 14.688], [7.231, 2.545, 11.208], [1.654, 5.094, 10.521], [8.426, 7.992, 5.427], [3.701, 2.165, 10.993], [6.334, 2.241, 13.974], [3.906, 7.888, 7.833], [2.442, 5.6, 11.819], [9.047, 0.356, 5.3], [1.273, 0.52, 8.31], [5.052, 3.951, 6.454], [8.095, 9.594, 5.801], [8.754, 8.41, 8.366], [6.288, 1.287, 10.831], [3.96, 8.662, 10.941], [3.15, 2.644, 9.552], [2.573, 0.771, 5.77], [4.541, 2.48, 6.904], [5.128, 10.182, 5.934], [4.339, 10.168, 11.33], [10.586, 7.547, 15.199], [8.663, 8.937, 11.424], [7.576, 7.915, 12.126], [6.754, 5.162, 9.848], [4.762, 7.755, 12.046], [4.84, 1.157, 11.561], [2.741, 4.2, 9.694], [0.292, 4.176, 10.752], [2.347, 10.496, 7.206], [7.497, 2.566, 12.818], [4.578, 6.407, 7.684], [9.398, 4.005, 9.899], [8.712, 2.646, 10.531], [5.718, 6.229, 10.31], [6.354, 3.807, 10.718], [7.896, 7.128, 7.852], [5.435, 1.147, 6.616], [3.135, 2.264, 6.108], [9.962, 4.317, 6.896], [8.548, 10.357, 12.116], [4.354, 2.448, 8.511], [2.32, 7.533, 7.594], [6.473, 6.124, 5.926], [8.878, 5.3, 6.173], [1.109, 0.936, 5.089], [4.134, 8.442, 9.352], [0.96, 6.769, 8.07], [9.624, 3.639, 8.343], [4.681, 8.892, 6.82], [5.628, 5.337, 7.077], [1.829, 1.847, 9.07], [3.78, 10.468, 5.01], [2.386, 8.379, 11.287], [8.998, 7.276, 15.074], [1.04, 9.907, 9.465], [5.869, 5.393, 20.812], [7.124, 1.891, 22.394], [2.404, 5.078, 15.882], [8.68, 1.923, 18.654], [8.592, 5.395, 20.999], [5.87, 1.892, 20.812], [5.832, 0.142, 22.768], [5.552, 5.667, 15.0], [5.83, 7.148, 22.768], [9.458, 1.953, 16.857], [7.054, 3.316, 18.379], [1.329, 0.284, 17.543], [0.577, 3.644, 22.76], [9.709, 7.143, 21.287], [4.507, 1.348, 16.945], [7.913, 8.997, 17.362], [9.605, 5.4, 17.141], [3.466, 7.35, 17.651], [8.446, 7.088, 17.103], [7.126, 8.89, 22.394], [0.865, 8.35, 14.011], [3.345, 1.894, 21.008], [5.873, 8.888, 20.81], [9.707, 3.643, 21.286], [0.578, 0.143, 22.761], [1.942, 5.815, 17.725], [8.594, 8.892, 21.0], [4.624, 3.736, 19.14], [6.877, 5.736, 16.545], [4.456, 7.146, 21.298], [1.671, 3.294, 15.932], [8.274, 7.141, 22.817], [3.019, 3.643, 22.82], [4.615, 6.842, 19.189], [5.831, 3.646, 22.769], [2.372, 8.743, 18.531], [8.272, 3.643, 22.812], [1.869, 8.892, 22.393], [9.83, 3.602, 19.187], [0.577, 7.143, 22.761], [6.062, 5.708, 12.917], [10.423, 0.904, 14.402], [5.926, 5.31, 18.594], [7.134, 6.993, 18.761], [0.744, 1.533, 16.076], [0.62, 5.387, 20.804], [7.068, 1.148, 14.868], [1.87, 5.391, 22.392], [7.126, 5.393, 22.393], [4.344, 5.574, 16.754], [4.603, 0.097, 19.203], [7.074, 0.642, 18.629], [9.708, 0.144, 21.288], [3.342, 8.896, 21.008], [3.018, 0.144, 22.823], [3.343, 5.395, 21.006], [0.617, 1.891, 20.806], [8.274, 0.142, 22.815], [4.458, 0.144, 21.299], [9.714, 0.161, 19.173], [0.228, 5.364, 18.686], [0.424, 9.133, 18.566], [6.421, 9.126, 18.735], [4.459, 3.646, 21.296], [0.981, 6.136, 15.005], [5.426, 1.9, 18.631], [2.473, 0.53, 15.275], [0.619, 8.888, 20.806], [8.59, 1.892, 20.999], [1.871, 1.893, 22.392], [3.017, 7.143, 22.821], [3.275, 10.178, 17.0], [8.233, 3.76, 16.131], [6.473, 9.558, 15.524], [10.26, 8.492, 11.373], [0.087, 1.807, 11.746], [3.055, 8.389, 15.989], [5.011, 8.816, 17.391], [10.616, 8.189, 16.724], [4.503, 5.549, 11.683], [9.968, 7.224, 19.072], [3.572, 5.649, 14.297], [2.13, 6.851, 13.416], [3.77, 2.52, 15.15], [1.405, 10.187, 13.893], [8.634, 0.662, 13.827]]}, "run_times": ["melt and quench of 2 cells with the learned potential PET-MAD, 64 runs (158 atoms): 2,712 to 5,168 s each on 4 vCPUs (AMD EPYC, Intel Xeon).", "r²SCAN relaxation, 124 runs (158 atoms): 103 to 993 s each on 16 vCPUs (AMD EPYC, Intel Xeon).", "HSE06 single point, 3 runs (158 atoms): 887 to 1,082 s each on 16 vCPUs (Intel Xeon)."]}